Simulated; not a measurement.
{"subject": "2H-MoTe₂ with Sn on 4.17% of the Mo sites (5.4×10²⁰ cm⁻³)", "series": ["Dopants on 4.17% of the Mo sites of 2H-MoTe₂ (5.4×10²⁰ cm⁻³)", "Sn on Mo in 2H-MoTe₂"], "host": {"name": "2H-MoTe₂", "space_group": "P6_3/mmc", "conventional_vectors_ang": {"a": [3.542, 0.0, 0.0], "b": [-1.771, 3.068, 0.0], "c": [0.0, 0.0, 14.181]}, "about": "Its lattice was relaxed beforehand in our DFT code, with r²SCAN+rVV10. It's the bulk layered crystal, and not a monolayer. Where the cell has several layers, only one holds a dopant.", "conduction_edge_at": "0.58 of the way from Γ to K", "valence_edge_at": "Γ"}, "cell": {"about": "One neutral dopant in a periodic cell with the undoped lattice, so the dopants form an ordered array, all of them substitutional, with no pairs, clusters or compensating defects. It doesn't show whether so much can be dissolved, or how much of it would be active in a real sample. In particular, one neutral dopant can't form a negative DX centre by taking another's electron.", "formula": "Mo23Te48Sn", "nearest_dopants_apart_ang": 12.3, "vectors_ang": [[0.0, 12.271, 0.0], [-10.627, 6.135, 0.0], [0.0, 0.0, 14.181]]}, "structure": {"method": "r²SCAN+rVV10 in VASP 6.6.1 (our patched build), on a k-mesh of 3×3×3, through Γ, with our own optimiser. PBEsol first relaxed 6 starts with no symmetry in a cell of 72 atoms: the dopant on its site, with its neighbours moved out or in, with a bond broken in either of two ways, and shaken. r²SCAN+rVV10 then relaxed the lowest few there, each with the symmetry that it nearly had, and the best once more with no symmetry and a bond stretched. A form with less symmetry is taken only if it's lower by about 0.03 eV. In r²SCAN+rVV10, a dopant whose valence differs from the replaced atom's began with a moment, and unless one is given lost it, or was lower without it. A hybrid's own relaxation, which wasn't run, might trap a carrier that this leaves free.", "site": "Mo site, beside 6 Te", "point_group": "-6m2", "keeps_the_site's_symmetry": true, "dopant's_move_ang": 0.0, "bonds_ang": ["Te 2.896", "Te 2.896", "Te 2.896", "Te 2.896", "Te 2.896", "Te 2.896"], "moment_bohr_magnetons": 2.0, "the_replaced_atom's_bonds_ang": ["Te 2.722", "Te 2.722", "Te 2.722", "Te 2.722", "Te 2.722", "Te 2.722"], "atoms_near_the_dopant_ang": ["Sn 0.000 0.000 0.000", "Te 0.000 2.265 1.804", "Te 0.000 2.265 -1.804", "Te -1.962 -1.133 1.804", "Te -1.962 -1.133 -1.804", "Te 1.962 -1.133 1.804", "Te 1.962 -1.133 -1.804", "Mo -1.824 3.255 0.000", "Mo 3.731 -0.048 0.000", "Mo 1.824 3.255 0.000", "Mo -1.907 -3.207 0.000", "Mo -3.731 -0.048 0.000", "Mo 1.907 -3.207 0.000"]}, "lattice_strain": {"method": "r²SCAN+rVV10 in VASP 6.6.1 (our patched build): the doped cell's stress, less the undoped cell's and corrected for the plane waves' cutoff and the forces left on its atoms, over the host's stiffness. This is the strain that would free the cell, to first order, averaged over the dopant's orientations. It includes the free carriers' own effect. The bands below are at the undoped lattice, and the gap's further change is the undoped host's under this strain, in r²SCAN+rVV10.", "known_error": "Against measured lattices, for 17 dopants in Si, Ge, diamond, GaAs, GaSb and two oxides, the median error in the strain over the dopants' density was 0.25 Å³, or 9%, with every sign right, which passed our check. In those oxides, Nb's in SrTiO₃ was 1% too large, and Sn's in In₂O₃ 37% too small. It has no layered host.", "mean_linear_strain_percent": 0.396, "by_axis_percent": {"across c": 0.771, "along c": -0.354}, "linear_strain_over_the_dopants'_density_ang3": 7.33, "gap's_further_change_eV": -0.039}, "bands": {"method": "Each method is a self-consistent run in VASP 6.6.1 (our patched build) on the structure above, with a Gaussian smearing of 0.08 eV and no spin–orbit coupling. Our own script unfolds its orbitals by projecting them on the host's Bloch states. A doped cell's band edge is where most of the weight of the host's edge state has gone, so the dopant's own states may lie in the gap beyond it. Where the dopant splits degenerate states, an edge or valley is the mean of those that fold onto one k-point of the cell. Changes are from the same cell with no dopant, and an edge's own shift is against the mean potential at the cores of the host's atoms beyond the dopant's neighbours. A share on an atom is that of the weight within all the atoms' spheres. Carriers count as free where over half of their orbital (or 35%, if that gives a whole number of them) lies on the host's few states nearest the edge, or nearly all on its nearest dozen, and the edge itself holds some. Two filled orbitals that share one such state evenly count as one. The plane waves reach 330 eV, with the PAW files Mo_sv, Sn_d and Te_GW. Levels are from the doped cell's valence edge, and their ranges are over the k-points that were run. The dopant's own are the states with over a quarter of their weight on it, within the energies that were looked at. For these levels, an edge that isn't well defined is taken as the undoped cell's, aligned by the potential at the cores, or, in a cell with no free carriers or partly filled band, as its lowest empty level, if that is higher.", "known_error": "Which of a dopant's carriers are bound, and its own levels, weren't checked against measurements, and one dopant in a cell can't be a mixture of charge states. Mo on 6.25% of In₂O₃'s In sites has no free electrons here in HSE06, though measured Mo-doped films have 2 to 5×10²⁰ cm⁻³. In our tests on F in ZnO and Al in Si, a cutoff of 620 eV with finer grids moved the meta-GGAs' change of gap, Fermi level and mass by at most 1%. For Al in 54 atoms of Si, a finer k-mesh moved HSE06's by 3%, 1% and under 1%. The array's shape matters. For 147 dopants in two shapes of cell, scaled to one concentration, r²SCAN's change of gap differed by a median of 0.012 eV (28% of it), and for one in ten by over 0.04 eV, or more than its own size.", "r²SCAN, a meta-GGA": {"k_mesh": "5×5×5, through Γ", "spin": "It was started with a moment, and the array's moments are all parallel. An edge's level is the two spins' mean.", "outcome": "It gives no free carriers to the host's bands. The Fermi level lies in a partly filled band of the dopant's own making.", "moment_bohr_magnetons": {"cell": 2.0, "in_the_dopant's_sphere": -0.01, "in_its_neighbours'": -0.04}, "undoped_gap_eV": 0.878, "gap_change_eV": 0.151, "conduction_edge": {"shift_eV": 0.039, "weight_kept_percent": 66, "on_the_dopant_percent": 0.9, "split_in_the_majority_spin_between": [{"shift_eV": -0.307, "weight_percent": 12}, {"shift_eV": -0.107, "weight_percent": 13}, {"shift_eV": -0.033, "weight_percent": 36}, {"shift_eV": 0.271, "weight_percent": 18}], "minority_spin_over_majority_eV": 0.078}, "valence_edge": {"shift_eV": -0.112, "weight_kept_percent": 72, "on_the_dopant_percent": 2.2, "split_in_the_minority_spin_between": [{"shift_eV": -0.176, "weight_percent": 13}, {"shift_eV": -0.09, "weight_percent": 72}], "minority_spin_over_majority_eV": 0.044}, "next_valleys": [{"band": "conduction", "at": "K", "from_the_edge_when_undoped_eV": 0.139, "change_eV": 0.003}, {"band": "valence", "at": "K", "from_the_edge_when_undoped_eV": 0.071, "change_eV": null}], "impurity_bands_in_the_gap": [{"spin": "minority", "mean_eV": 0.43, "range_eV": [0.0, 0.56], "filled_percent": 33, "on_the_dopant_percent": 2, "on_its_neighbours_percent": 6, "can_hold_electrons": 3}, {"spin": "majority", "mean_eV": 0.81, "range_eV": [0.63, 0.9], "filled_percent": 0, "on_the_dopant_percent": 0, "on_its_neighbours_percent": 2, "can_hold_electrons": 1}], "energies_looked_at_eV": [-1.2, 1.9]}, "TASK, a meta-GGA made for band gaps": {"k_mesh": "5×5×5, through Γ", "spin": "It was started with a moment, and the array's moments are all parallel. An edge's level is the two spins' mean.", "outcome": "It gives no free carriers to the host's bands. The Fermi level lies in a partly filled band of the dopant's own making.", "moment_bohr_magnetons": {"cell": 2.0, "in_the_dopant's_sphere": -0.03, "in_its_neighbours'": -0.16}, "undoped_gap_eV": 1.085, "conduction_edge": {"shift_eV": 0.025, "weight_kept_percent": 65, "on_the_dopant_percent": 0.9, "split_in_the_majority_spin_between": [{"shift_eV": -0.45, "weight_percent": 7}, {"shift_eV": -0.156, "weight_percent": 11}, {"shift_eV": -0.103, "weight_percent": 36}, {"shift_eV": 0.243, "weight_percent": 21}, {"shift_eV": 0.303, "weight_percent": 7}], "minority_spin_over_majority_eV": 0.109}, "valence_edge": {"note": "It isn't well defined, since the dopant spreads its weight over levels that lie well apart.", "split_in_the_minority_spin_between": [{"shift_eV": -0.136, "weight_percent": 40}, {"shift_eV": -0.071, "weight_percent": 46}]}, "next_valleys": [{"band": "conduction", "at": "K", "from_the_edge_when_undoped_eV": 0.027, "change_eV": null}, {"band": "valence", "at": "K", "from_the_edge_when_undoped_eV": 0.038, "change_eV": null}], "impurity_bands_in_the_gap": [{"spin": "minority", "mean_eV": 0.43, "range_eV": [-0.08, 0.57], "filled_percent": 33, "on_the_dopant_percent": 2, "on_its_neighbours_percent": 5, "can_hold_electrons": 3}, {"spin": "majority", "mean_eV": 0.75, "range_eV": [0.58, 0.82], "filled_percent": 0, "on_the_dopant_percent": 0, "on_its_neighbours_percent": 2, "can_hold_electrons": 1}], "energies_looked_at_eV": [-1.2, 2.0]}, "LAK, a meta-GGA made for gaps and bonding": {"k_mesh": "5×5×5, through Γ", "spin": "It was started with a moment, and the array's moments are all parallel. An edge's level is the two spins' mean.", "outcome": "It gives no free carriers to the host's bands. The Fermi level lies in a partly filled band of the dopant's own making.", "moment_bohr_magnetons": {"cell": 2.0, "in_the_dopant's_sphere": -0.03, "in_its_neighbours'": -0.07}, "undoped_gap_eV": 0.942, "conduction_edge": {"note": "It isn't well defined, since the dopant spreads its weight over levels that lie well apart.", "split_in_the_majority_spin_between": [{"shift_eV": -0.339, "weight_percent": 11}, {"shift_eV": -0.066, "weight_percent": 49}, {"shift_eV": 0.277, "weight_percent": 17}]}, "valence_edge": {"note": "It isn't well defined, since the dopant spreads its weight over levels that lie well apart.", "split_in_the_minority_spin_between": [{"shift_eV": -0.125, "weight_percent": 63}, {"shift_eV": -0.022, "weight_percent": 23}]}, "next_valleys": [{"band": "conduction", "at": "K", "from_the_edge_when_undoped_eV": 0.172, "change_eV": null}, {"band": "valence", "at": "K", "from_the_edge_when_undoped_eV": 0.025, "change_eV": null}], "impurity_bands_in_the_gap": [{"spin": "minority", "mean_eV": 0.42, "range_eV": [-0.03, 0.54], "filled_percent": 33, "on_the_dopant_percent": 2, "on_its_neighbours_percent": 5, "can_hold_electrons": 3}, {"spin": "majority", "mean_eV": 0.73, "range_eV": [0.55, 0.82], "filled_percent": 0, "on_the_dopant_percent": 0, "on_its_neighbours_percent": 2, "can_hold_electrons": 1}], "energies_looked_at_eV": [-1.2, 1.9]}, "no_result": {"HSE06": "It wasn't run in this cell."}, "agreement": "The methods agree on the number of free carriers."}, "run_times": ["PBEsol relaxation of a doped cell in VASP, 6 runs (72 atoms): 1,122 to 3,212 s each on 8 vCPUs (AMD EPYC, Intel Xeon).", "r²SCAN+rVV10 relaxation of a doped cell in VASP, 2 runs (72 atoms): 1,509 to 6,096 s each on 32 vCPUs (AMD EPYC).", "r²SCAN+rVV10 stress of the doped cell in VASP (72 atoms): 7,759 s on 32 vCPUs (AMD EPYC).", "r²SCAN+rVV10 stress of the undoped cell in VASP (72 atoms): 1,830 s on 32 vCPUs (AMD EPYC).", "r²SCAN bands of the doped cell in VASP (72 atoms): 2,887 s on 32 vCPUs (AMD EPYC).", "r²SCAN bands of the undoped cell in VASP (72 atoms): 2,181 s on 32 vCPUs (Intel Xeon).", "TASK bands of the doped cell in VASP (72 atoms): 3,094 s on 32 vCPUs (AMD EPYC).", "TASK bands of the undoped cell in VASP (72 atoms): 1,296 s on 32 vCPUs (AMD EPYC).", "LAK bands of the doped cell in VASP (72 atoms): 2,142 s on 32 vCPUs (AMD EPYC).", "LAK bands of the undoped cell in VASP (72 atoms): 1,200 s on 32 vCPUs (Intel Xeon)."]}